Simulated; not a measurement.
{"formula": "ScHf3As4", "space_group": "I4/mmm", "property": "plasma frequency and Fermi velocity", "method": {"name": "r²SCAN", "program": "The DFT code and BoltzTraP2 26.3.1", "known_error": "In our tests on 28 metals, its plasma frequencies missed the measured ones by 13% in the median and were mostly too high, most of all in the magnets Fe and FeSn, at 1.7 and 2.6 times the measured."}, "notes": ["BoltzTraP2 interpolated the bands from 301 irreducible k-points. The sums over the Fermi surface are at 300 K, without spin–orbit coupling. The plasma frequency is Drude's, unscreened. All electrons are taken to have one mean free path λ, which isn't calculated. Correlations that make electrons heavier are left out."], "values": {"plasma_frequency_eV": 5.27, "rms_fermi_velocity_1e5_m_per_s": 7.6, "resistivity_times_mean_free_path_1e-16_ohm_m2": 14.1, "lowest_plasma_frequency_eV": 3.7, "highest_plasma_frequency_eV": 5.9, "resistivity_times_mean_free_path_along_best_axis_1e-16_ohm_m2": 11.6, "resistivity_times_mean_free_path_along_worst_axis_1e-16_ohm_m2": 25.5}, "structure": {"cell": {"a": 5.412, "c": 10.812}, "sites": [["Sc", "2a", 0, 0, 0], ["Hf", "2b", 0, 0, 0.5], ["Hf", "4d", 0, 0.5, 0.25], ["As", "4c", 0, 0.5, 0], ["As", "4e", 0, 0, 0.2491]], "relaxed_in": "r²SCAN", "starting_structure": "a calculated one from the Alexandria database"}, "ground_state": {"method": "r²SCAN", "program": "dft", "energy_above_hull_meV_per_atom": 48, "magnetic_order": "none"}, "notes_on_the_results": {"notes": ["The plasma frequency is 5.90 eV in the ab plane and 3.70 along c, with a root mean square of 5.27. On their own k-mesh, these sums have 0.36 states per eV and atom at the Fermi level.", "The resistivity times λ is 11.6 × 10⁻¹⁶ Ω m² in the ab plane and 25.5 along c, with a harmonic mean of 14.1."]}, "run_times": {"this_property": ["r²SCAN single point with band energies, 2 runs (8 atoms, 288 k-points): 14 s (bands at 50 k-points) and 26 s (bands at 153 k-points) on 4 vCPUs (AMD EPYC).", "r²SCAN single point with band energies, 3 runs (8 atoms, 288 k-points): from 14 s (bands at 301 k-points) to 20 s (bands at 320 k-points) on 16 vCPUs (AMD EPYC), summing to 48 s.", "BoltzTraP2, band interpolation and Boltzmann transport, 3 runs (8 atoms, 6 bands): from 9 s (153 irreducible k-points) to 10 s (301 irreducible k-points) on 4 vCPUs (AMD EPYC), summing to 29 s.", "Together these used 17 vCPU-minutes."]}}